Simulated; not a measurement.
{"formula": "Sr4RhTaO8", "space_group": "Cmmm", "property": "point defect", "of": {"defect": "Sr vacancy", "site": ["Sr", "4j", 0, 0.1453, 0.5]}, "method": {"name": "r²SCAN supercell at one k-point, searched from several starting structures in PBEsol, corrected for its size, and set against HSE06's band edges", "program": "VASP 6.6.1, with our DFT code for the band edges and the permittivity, and pydefect 0.10.1 for the correction", "known_error": "This sort of defect wasn't checked systematically, but donors' levels deeper than 0.1 eV were 0.4 eV from measured ones on average, and anion vacancies' 0.6 eV, and localised holes were up to 0.8 eV too deep; formation energies were 0.5 eV off for Schottky and Frenkel pairs, nearly all in halides, and a like calculation of neutral oxygen vacancies was 0.8 eV off."}, "notes": ["In such a compound of Rh and Ta, HSE06's gap may be too wide as well as too narrow, and the levels' depths err with it. The edges' error also passes into the formation energies of charged states, and of those with a shallow or localised carrier.", "The remaining notes are on the crystal's structure and ground state.", "In our tests on compounds of Rh, Ir, Pd, Pt or Au with oxygen or a halogen, the gap in r²SCAN was typically 30 to 50% narrower than HSE06's, which may itself be too wide."], "caution": "Some of these results are doubtful; see the notes after them.", "structure": {"cell": {"a": 5.574, "b": 12.697, "c": 5.568}, "sites": [["Sr", "4i", 0, 0.3524, 0], ["Sr", "4j", 0, 0.1453, 0.5], ["Rh", "2a", 0, 0, 0], ["Ta", "2c", 0.5, 0, 0.5], ["O", "4i", 0, 0.1642, 0], ["O", "4j", 0, 0.34, 0.5], ["O", "8o", 0.2529, 0, 0.2539]], "relaxed_in": "r²SCAN", "starting_structure": "a guess, made by putting other elements into another crystal's structure, and relaxing or resizing it with learned potentials"}, "values": {"host_band_gap_eV": 3.5, "stable_charges": [0, -1, -2], "further_charges_may_be_stable": true, "transition_levels": [{"charges": "0/-1", "above_valence_band_eV": null, "below_conduction_band_eV": null}, {"charges": "-1/-2", "above_valence_band_eV": 0.9, "below_conduction_band_eV": 2.6, "kind": "hole localised at the defect"}], "formation_energy_with_fermi_level_at_valence_band_top_eV": {"0": null, "-1": 2.52, "-2": 3.42}, "formation_energy_with_fermi_level_in_mid_gap_eV": -0.08, "growth_for_these_energies": {"favours_the_defect": "most", "chemical_potentials_from_elements_at_0_K_eV": {"Sr": -5.05}, "in_equilibrium_with": ["O₂ gas at 1000 K and 1 bar", "solid Sr₂RhTaO₆ from our own calculations"]}, "opposite_growth": {"chemical_potentials_from_elements_at_0_K_eV": {"Sr": -3.78}, "in_equilibrium_with": ["elemental Rh", "solid Sr₆Ta₂O₁₁ (structure by analogy)", "solid SrO from the Materials Project"], "adds_to_formation_energy_eV": 1.27}, "unpaired_electrons": {"-1": 1, "-2": 0}, "capture_of_a_carrier": {"charge_before": -1, "captures": "electron", "zero_phonon_line_eV": 2.6, "relaxation_energy_eV": 0.69, "mean_phonon_energy_meV": 72, "huang_rhys_factor": 9.6, "classical_barrier_to_nonradiative_capture_eV": 1.32, "emission_peak_if_radiative_eV": 1.91, "emission_width_at_300_K_eV": 0.56}}, "ground_state": {"method": "r²SCAN", "program": "our DFT code", "energy_above_hull_meV_per_atom": 0, "magnetic_order": "none"}, "notes_on_the_results": {"notes": ["Charges from +2 to −2 were calculated, in a supercell of 84 atoms whose images lie 11.1 Å apart. There, at one mean-value k-point, away from Γ, VASP relaxed 28 defect structures with PBEsol, and then, with r²SCAN, the best at each charge that the defect held. A relaxation stops, often at its first step in the second functional, once it is predicted to gain under 4 meV more in the first or 8 meV in the second, and that gain is counted. One that runs out of steps may have up to 50 meV left. The size correction (after Kumagai and Oba) uses a static permittivity of 13 to 21 by axis. Of two sites it is on the one that is lowest at a charge of −2, by 0.20 eV in PBEsol. Its other charges were started only there, and on another site its levels may differ.", "Aligned by the mean electrostatic potential, HSE06's valence-band top lies 0.96 eV below r²SCAN's, and its conduction-band bottom 0.68 eV above r²SCAN's, whose gap is 1.86 eV with the supercell's settings. These values leave out spin–orbit coupling, which hardly changes the ground state's gap. Unless it is said below, a deep level stays put while those edges move, so its depth changes by that edge's shift.", "The level (0/−1) isn't given: a further hole may well be held like the one before it, but this method can't show how deeply. At the level (−1/−2) the hole is localised on a single Rh (one with 6 O neighbours). Its energy is taken from the orbital that it empties, in the distorted cell with that orbital filled, since r²SCAN would spread it out, and moves with the valence-band top from r²SCAN to HSE06. It isn't known whether the defect can turn positive.", "At a charge of −2, its 9 nearest O (at first 2.47 to 2.79 Å away) move about 0.15 Å outwards. At a charge of −1 the defect has the localised hole. 64% of its orbital is on one Rh, with 26% in all on two O nearby. The Rh's 6 bonds to O, of 1.99 to 2.09 Å, shorten by between 0.00 and 0.13 Å.", "At a charge of −1 the defect can capture an electron from the conduction-band bottom, which frees 2.60 eV. The atoms then move, by 2.1 amu^½ Å in mass-weighted distance, and give 0.69 eV to phonons, so the emission peaks at 1.91 eV. Of that relaxation, 0.26 eV is the correction for the cell's size, mostly for the ions' polarisation beyond it. The motion and its forces are only those within the cell. By the forces that set off that motion, the phonons' mean energy is 72 meV, and so the Huang–Rhys factor is 9.6. That makes the band 0.52 eV wide at half its height in the cold, and 0.56 eV at 300 K. The two states' parabolas cross 1.3 eV up, which is the classical barrier to capture without light. Any error in HSE06's gap passes into these energies. Stiff modes rule the phonons' mean energy, so the Huang–Rhys factor is a lower bound. The electron is taken from its band's edge, though by this method it first traps itself in this crystal, by 0.29 eV, which would lower the zero-phonon line by as much. In our tests in GaN, this method's emission peaks were 0.15 to 0.9 eV too low.", "At a charge of +2 at least one starting structure didn't settle, or rearranged the whole cell, and is left out. At a charge of 0 or above, the vacancy's holes can bond the anions around it in many ways. So further starting structures brought those anions together, or moved one towards the empty site. The most promising new structures, if any, were also relaxed in r²SCAN, and count where it finds them clearly lower. A still lower one isn't ruled out.", "By this method a hole also traps itself in the perfect crystal, by 0.44 eV, so no more than the rest of its depth binds it to the defect.", "These numbers aren't settled, and are only for information. With the Fermi level at the valence-band top, the formation energy came out at 2.43 eV or less at a charge of 0. A bound isn't a run's energy, but that of the next charge with a weakly bound carrier added.", "O₂ is taken as no richer than at 1000 K and 1 bar, and all else is at 0 K. With the Fermi level less than 1.79 eV below the conduction-band bottom its energy is below zero, so it would form until it had pushed the Fermi level back."]}, "run_times": {"this_property": ["Our DFT code, r²SCAN single point (14 atoms, 48 k-points): 13 s on 4 vCPUs (Intel Xeon).", "Our DFT code, HSE06 single point with band energies (14 atoms, 48 k-points, bands at 3 k-points): 2.2 min on 16 vCPUs (Intel Xeon).", "Our DFT code, r²SCAN single point with band energies (14 atoms, 162 k-points, bands at 4 k-points): 22 s on 4 vCPUs (Intel Xeon).", "Our DFT code, r²SCAN DFPT Γ-point phonons, permittivity and Born charges with their ground state (14 atoms, 96 k-points, further k-points of its own for the field's response): 52 s on 16 vCPUs (AMD EPYC).", "pydefect, finite-size charge corrections, 23 runs: 2 to 4 s each on 4 vCPUs (Intel Xeon), summing to 59 s.", "Its runs, timed or not, include those on the perfect crystal, and any on an element, but not those behind its hull of competing phases."]}}